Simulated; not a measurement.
{"formula": "BaV(PO4)2", "space_group": "C2/m", "property": "magnetic ground state among collinear orders", "method": {"name": "r²SCAN+U (U = 1 eV on V)", "program": "dft", "known_error": "On oxides and halides with a U in our tests, it told rightly whether a magnet has a net moment or is an antiferromagnet in 158 of 184, missed measured ordered moments by 0.3 μB on average, and gave an order to 10 of 11 that really have none. Its competing phases and elements may have used one too. Put on one zero, their energies agreed within 0.13 meV per atom in nine of ten, but about one magnetic run in fifty ended in another state."}, "notes": ["The moments are spins alone, and a site's is that within a sphere whose radius is about 0.4 of its atom's shortest bond.", "A U can give moments to a compound with one d electron that really has none, as it does the metal SrVO₃, and VO₂, whose ions really pair."], "caution": "Some of these results are doubtful; see the notes after them.", "structure": {"cell": {"a": 8.104, "b": 5.202, "c": 7.749, "beta": 95.49}, "sites": [["Ba", "2a", 0, 0, 0], ["V", "2c", 0, 0, 0.5], ["P", "4i", 0.3699, 0, 0.7046], ["O", "4i", 0.2246, 0, 0.5596], ["O", "4i", 0.3151, 0, 0.8858], ["O", "8j", 0.0254, 0.257, 0.3192]], "relaxed_in": "r²SCAN+U (U = 1 eV on V)", "starting_structure": "a calculated one, made by putting other elements into a structure from the Materials Project or the Crystallography Open Database and relaxing it with the learned potential PET-OMat"}, "values": {"magnetic_order": "antiferromagnetic", "kind_of_order_is_decided_in_this_method": true, "net_moment_μB_per_formula_unit": 0.0, "site_moments_μB": {"V": [0.8, -0.8]}, "list_of_orders": [{"order": "the ground state's order (spins opposed in half of the V–V pairs at 4.81 Å and all at 7.75 Å)", "energy_meV_per_magnetic_atom": -2.5}, {"order": "spins opposed in half of the V–V pairs at 4.81 Å and none at 7.75 Å", "energy_meV_per_magnetic_atom": -2.5}, {"order": "spins opposed in none of the V–V pairs at 4.81 Å and all at 7.75 Å", "energy_meV_per_magnetic_atom": 0.0}, {"order": "parallel spins", "energy_meV_per_magnetic_atom": 0}, {"order": "spins opposed in all of the V–V pairs at 4.81 Å and all at 7.75 Å", "energy_meV_per_magnetic_atom": 0.8}]}, "ground_state": {"method": "r²SCAN+U", "program": "dft", "energy_above_hull_meV_per_atom": 0}, "notes_on_the_results": {"notes": ["By their coarse meshes of k-points, the list's energies can be several meV off.", "Spins are opposed in half of the V–V pairs at 4.81 Å and in all at 5.20 Å. The spins form alternating (1 1 −1) layers, 3.9 Å apart.", "This is the lowest state found from seven collinear starts. The list's distances and energies, per V, are from rougher runs with fewer k-points, on the structure relaxed from parallel spins. With the full k-points, and relaxed only where that promised a gain, this state lies 2.5 meV per V below parallel spins. Relaxing this order promised next to no gain, so its structure is the one to which the parallel start relaxed. The list leaves out further states, from +0.9 up.", "The electrons with a U may settle in several states, and this is the lowest that a search found in this cell."]}}